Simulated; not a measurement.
{"formula": "Pd8Sn2Bi", "space_group": "Immm", "property": "orbital make-up of the electronic states", "method": {"name": "r²SCAN, with Löwdin's projections of the states", "program": "our DFT code", "known_error": "In our tests on 61 crystals, our DFT code and VASP agreed within 0.05 eV on a centre and 1 point on a share nine times in ten, but another choice of orbitals often changes a share by 10 to 60% of itself, and typically moves a centre by 0.1 eV, or by 0.3 for an early metal's d and 0.7 for a metal's p."}, "notes": ["Our DFT code projects the states on free atoms' orbitals, made orthogonal by Löwdin's method, and our own script averages over energy, so counts and shares are approximate.", "A shell's centre is the mean energy of the middle 80% of its filled states, over all its element's atoms, and its marks are the means around their 10% and 90% points. Its count includes its share of the bonds, so a formally empty shell has one too.", "Energies are from the Fermi level, and states are counted down to −12 eV, or −17 for Sn 5s, Sn 5p, Bi 6s and Bi 6p. A shell may have gaps between its marks, so its centre is a mean and needn't be a level. Weight in a distant band can pull a mark far out, and the centre too.", "Densities of states are of both spins, and are converged to about 5%, except beside narrow peaks and in dips. Those at the Fermi level are averaged over about 0.1 eV, so beside a steep edge they take in its tail.", "The rest of the states lies in shells that aren't named, such as most elements' outer s, or in no orbital, as between the atoms. Most metals' empty p shells aren't projected on, so their neighbours' counts and shares take in part of that weight.", "These states are calculated without spin–orbit coupling, which would split Bi 6p and Sn 5p."], "structure": {"cell": {"a": 4.096, "b": 7.494, "c": 12.37}, "sites": [["Pd", "4g", 0, 0.2944, 0], ["Pd", "4i", 0, 0, 0.1572], ["Pd", "8l", 0, 0.2334, 0.3348], ["Sn", "4j", 0.5, 0, 0.3229], ["Bi", "2b", 0, 0.5, 0.5]], "relaxed_in": "r²SCAN", "starting_structure": "a calculated one from the Alexandria database"}, "values": {"filled_shells": {"Pd 4d": {"electrons_per_atom": 9.4, "centre_eV": -2.94, "lower_mark_eV": -4.8, "upper_mark_eV": -1.4}, "Sn 5s": {"electrons_per_atom": 1.3, "centre_eV": -8.25, "lower_mark_eV": -9.4, "upper_mark_eV": -2.3}, "Sn 5p": {"electrons_per_atom": 2.6, "centre_eV": -3.91, "lower_mark_eV": -5.8, "upper_mark_eV": -0.8}, "Bi 6s": {"electrons_per_atom": 1.7, "centre_eV": -11.57, "lower_mark_eV": -12.5, "upper_mark_eV": -3.6}, "Bi 6p": {"electrons_per_atom": 3.1, "centre_eV": -4.36, "lower_mark_eV": -6.0, "upper_mark_eV": -0.8}}, "states_at_the_fermi_level_per_eV_per_atom": 0.38, "mean_states_per_eV_per_atom_in_ranges_from_the_fermi_level": {"−1.5 to 0 eV": 0.67, "−0.3 to 0 eV": 0.33, "0 to 0.3 eV": 0.41, "0 to 1.5 eV": 0.37}, "shares_at_the_fermi_level_percent": {"Pd 4d": 51, "Sn 5p": 17, "Bi 6p": 15, "Sn 5s": 4, "Bi 6s": 2, "the rest": 12}, "states_at_the_fermi_level_per_eV_per_atom_of_its_element": {"Pd 4d": 0.26, "Sn 5s": 0.076, "Sn 5p": 0.35, "Bi 6s": 0.068, "Bi 6p": 0.63}}, "ground_state": {"method": "r²SCAN", "program": "our DFT code", "energy_above_hull_meV_per_atom": 48, "magnetic_order": "none"}, "notes_on_the_results": {"notes": ["Within 1.5 eV of the Fermi level the density of states, per eV and atom and averaged over about 0.1 eV, is highest (1.30) at the lower end of that range. Within 1.5 eV of the Fermi level it is lowest (0.28) at −0.35 eV."]}, "run_times": {"this_property": ["Our DFT code, r²SCAN single point with density of states (11 atoms, 9×9×9 k-mesh, 17×17×17 k-mesh for the density of states): 84 s on 16 vCPUs (Intel Xeon)."]}}